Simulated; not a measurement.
{"formula": "MoIr2Zn2", "space_group": "Cmmm", "property": "electric field gradients and quadrupole couplings", "method": {"name": "r²SCAN", "program": "dft", "known_error": "These runs use's own PAW data, which differ from the ground state's."}, "notes": ["The gradients are for atoms at rest. Vzz is the tensor's principal value of largest size. A coupling is the size of eQVzz/h, for the isotope's tabulated quadrupole moment Q (Stone, IAEA, INDC(NDS)-0833, 2021).", "Spin–orbit coupling is left out, which can move the gradients at and beside Ir. In our tests it moved some heavy elements' by next to nothing, and Bi's in Bi₂Se₃ by over half."], "caution": "Some of these results are doubtful; see the notes after them.", "values": {"sites": {"Mo": {"Vzz_1e21_V_per_m2": 1.81, "asymmetry": 0.53, "isotope": "95Mo", "quadrupole_coupling_size_MHz": 0.961, "highest_NQR_line_MHz": 0.275}, "Ir": {"Vzz_1e21_V_per_m2": 14.2, "asymmetry": 0.23, "Vzz_axis": "along b", "isotope": "191Ir", "quadrupole_coupling_size_MHz": 279, "highest_NQR_line_MHz": 141}, "Zn": {"Vzz_1e21_V_per_m2": -1.27, "asymmetry": 0.45, "isotope": "67Zn", "quadrupole_coupling_size_MHz": 3.76, "highest_NQR_line_MHz": 1.09}}}, "structure": {"cell": {"a": 2.794, "b": 18.752, "c": 2.825}, "sites": [["Mo", "2a", 0, 0, 0], ["Ir", "4j", 0, 0.4029, 0.5], ["Zn", "4i", 0, 0.1903, 0]], "relaxed_in": "r²SCAN", "starting_structure": "a calculated one from the Alexandria database"}, "ground_state": {"method": "r²SCAN", "program": "dft", "energy_above_hull_meV_per_atom": 73, "magnetic_order": "none"}, "notes_on_the_results": {"notes": ["By Löwdin's projections in the DFT code, Ir's d orbitals hold 8.13 electrons, and dxy + dx²−y² − (dxz + dyz)/2 − dz² is −0.06, with z along the axis of Vzz. These counts move charge from anions to cations, so they compare only between sites with like neighbours, and to about 0.03 electron. A positive imbalance makes Vzz more positive, but uneven p orbitals, which aren't counted, often outweigh it.", "The gradient at Ir is less sure than the known error says.", "At Mo and Zn, a coarser mesh of k-points may change the gradient by up to a quarter, or by 0.04 × 10²¹ V/m² where it is small."]}, "run_times": {"this_property": ["r²SCAN single point with electric field gradients (5 atoms, 5,400 k-points): 39 s on 4 vCPUs (Intel Xeon).", "r²SCAN single point with electric field gradients on a coarser k-mesh as a check (5 atoms, 2,750 k-points): 34 s on 4 vCPUs (Intel Xeon).", "r²SCAN single point (5 atoms, 1,440 k-points): 25 s on 4 vCPUs (AMD EPYC).", "Together these used 6.5 vCPU-minutes."]}}